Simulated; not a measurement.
{"formula": "Cu2CdSiSe3S", "space_group": "Cm", "property": "Seebeck coefficient against doping and temperature", "of": {"carriers": "holes"}, "method": {"name": "Boltzmann equation at a constant relaxation time, on HSE06's bands with spin–orbit coupling, as our own script fitted them to its levels and r²SCAN's", "program": "The DFT code and BoltzTraP2 26.3.1", "known_error": "In our tests on 16 doped crystals with gaps under 1 eV in r²SCAN, it missed 66 measured coefficients by 20 μV/K in the median, and nine in ten by under 70."}, "notes": ["BoltzTraP2 interpolated the bands from 504 k-points that symmetry leaves distinct, and misses further points near the edges by about 1 meV.", "Each mass is that of one parabolic band with as many holes and the same conductivity or Seebeck coefficient.", "The values without an axis are for grains of all orientations side by side. In so low a symmetry the axes are the conductivity's principal ones, which are found anew at each doping and temperature.", "While one sign of carrier conducts, the coefficient depends on how the relaxation time changes with energy, and not on its length. The second set of values has scattering in proportion to the density of states, which in doped crystals missed measurements by more, nearly always falling short, and sometimes had the wrong sign.", "Doping only moves the Fermi level in the static crystal's bands, which is crude at 10²¹ per cm³. Phonon drag and polarons are left out, and whether the crystal can be so doped or so heated isn't calculated.", "The remaining notes are on the crystal's structure and ground state.", "r²SCAN puts Cu's and Ag's filled d levels too high, so such a compound's gap is typically 0.6 to 1.1 eV too narrow, and can close."], "caution": "Some of these results are doubtful; see the notes after them.", "values": {"net_doping_per_cm3": [1e+18, 1e+19, 1e+20, 1e+21], "seebeck_coefficient_microvolt_per_K": {"300 K": [478, 291, 147, 68], "600 K": [635, 439, 258, 132], "900 K": [727, 530, 338, 176]}, "seebeck_coefficient_with_scattering_by_density_of_states_microvolt_per_K": {"300 K": [358, 175, 63, 1], "600 K": [501, 306, 136, 27], "900 K": [590, 393, 205, 64]}, "seebeck_coefficient_by_axis_microvolt_per_K": {"best conducting": {"300 K": [457, 270, 128, 57], "600 K": [605, 409, 230, 117], "900 K": [699, 501, 312, 163]}, "second": {"300 K": [520, 331, 168, 73], "600 K": [662, 464, 277, 140], "900 K": [746, 548, 355, 187]}, "third": {"300 K": [524, 335, 181, 81], "600 K": [685, 488, 300, 145], "900 K": [762, 564, 368, 184]}}, "conductivity_over_relaxation_time_1e18_per_ohm_m_s": {"300 K": [0.051, 0.49, 4.2, 31], "600 K": [0.039, 0.39, 3.7, 29], "900 K": [0.031, 0.31, 3.0, 26]}, "conductivity_over_relaxation_time_by_axis_1e18_per_ohm_m_s": {"best conducting": {"300 K": [0.1, 0.97, 7.3, 41], "600 K": [0.064, 0.63, 5.7, 37], "900 K": [0.045, 0.45, 4.2, 33]}, "second": {"300 K": [0.03, 0.3, 3.2, 28], "600 K": [0.03, 0.3, 3.0, 27], "900 K": [0.027, 0.27, 2.7, 24]}, "third": {"300 K": [0.02, 0.2, 2.1, 26], "600 K": [0.023, 0.23, 2.3, 24], "900 K": [0.022, 0.22, 2.2, 21]}}, "undoped_seebeck_coefficient_microvolt_per_K": {"900 K": -579}, "undoped_seebeck_coefficient_with_scattering_by_density_of_states_microvolt_per_K": {"900 K": -906}, "undoped_seebeck_coefficient_by_axis_microvolt_per_K": {"best conducting": {"900 K": -468}, "second": {"900 K": -632}, "third": {"900 K": -660}}, "undoped_conductivity_over_relaxation_time_1e18_per_ohm_m_s": {"900 K": 0.00021}, "undoped_conductivity_over_relaxation_time_by_axis_1e18_per_ohm_m_s": {"best conducting": {"900 K": 0.00023}, "second": {"900 K": 0.0002}, "third": {"900 K": 0.00018}}, "undoped_carriers_of_each_sign_per_cm3": {"900 K": 1200000000000000.0}, "fermi_level_below_the_valence_band_top_eV": {"300 K": [-0.07, -0.01, 0.08, 0.23], "600 K": [-0.22, -0.1, 0.03, 0.2], "900 K": [-0.42, -0.24, -0.05, 0.16]}, "conductivity_mass_in_electron_masses": {"300 K": [0.55, 0.58, 0.67, 0.9], "600 K": [0.73, 0.73, 0.77, 0.97], "900 K": [0.9, 0.9, 0.93, 1.1]}, "seebeck_mass_in_electron_masses": {"300 K": [0.89, 0.95, 1.3, 2.3], "600 K": [1.5, 1.5, 1.7, 2.5], "900 K": [2.0, 2.0, 2.1, 2.6]}, "highest_power_factor_over_relaxation_time_1e10_W_per_m_K2_s": {"300 K": 15, "600 K": 50, "900 K": 81}, "doping_at_that_power_factor_per_cm3": {"300 K": 1e+21, "600 K": 1e+21, "900 K": 1e+21}, "seebeck_coefficient_at_that_power_factor_microvolt_per_K": {"300 K": 68, "600 K": 132, "900 K": 176}, "with_a_coefficient_of_at_least_100_microvolt_per_K": {"highest_power_factor_over_relaxation_time_1e10_W_per_m_K2_s": {"300 K": 11}, "doping_at_that_power_factor_per_cm3": {"300 K": 3e+20}, "seebeck_coefficient_at_that_power_factor_microvolt_per_K": {"300 K": 100}}, "gap_of_these_bands_eV": 1.64}, "structure": {"cell": {"a": 7.996, "b": 8.022, "c": 6.658, "beta": 126.3}, "sites": [["Cu", "4b", 0, 0.2357, 0], ["Cd", "2a", 0.4883, 0, 0.4791], ["Si", "2a", 0.9994, 0, 0.4806], ["Se", "2a", 0.6423, 0, 0.2172], ["Se", "4b", 0.1274, 0.2235, 0.7484], ["S", "2a", 0.0897, 0, 0.2321]], "relaxed_in": "r²SCAN", "starting_structure": "a calculated one from the Open Quantum Materials Database"}, "ground_state": {"method": "r²SCAN", "program": "dft", "energy_above_hull_meV_per_atom": 7, "magnetic_order": "none"}, "notes_on_the_results": {"notes": ["The bands are r²SCAN's, corrected by a fit to HSE06's own levels at 52 k-points. Near the edges the fit misses a point that is left out of it by about 10 meV, on average.", "The bands have a gap of 1.64 eV, against a gap of 0.89 eV in r²SCAN with spin–orbit coupling.", "Within 0.3 eV of their top, the valence bands have maxima at Γ (one valley), at Γ (one valley, 0.06 eV lower), at Γ (one valley, 0.17 eV lower), at the zone-boundary point k = (1, 0, −0.5) (one valley, with one spin, 0.23 eV lower) and further off at other points. Here k is in the reciprocal axes of the conventional cell. Near the valence band's top the fit misses one of HSE06's own levels by 48 meV, so a valley there may be only the fit's, and the holes' masses and coefficients may be well off. Valleys with a barrier of under 15 meV between them count as one. Where the coupling parts the spins, a valley that is named for a point may lie beside it.", "The undoped values hang on the gap, and the coefficient above all on the assumption that electrons and holes have the same relaxation time. At 900 K they hold only for a perfect crystal, since a real one's defects can outnumber so few carriers. At 900 K the coefficient can be tens of μV/K off, since the sums count no state over 18 kT from the Fermi level. At 300 and 600 K the gap is too wide for the sums to give them.", "The highest power factor is sought among the dopings of 10¹⁷ to 10²¹ per cm³ that give the coefficient the carriers' own sign, and leave the Fermi level within 0.5 eV of the gap. At 300, 600 and 900 K it is still rising at one of those limits. At 300 K its coefficient is under 100 μV/K in size, so the carriers' own conduction of heat would leave a poor thermoelectric."]}, "run_times": {"this_property": ["r²SCAN+SOC single point with band energies, 8 runs (8 atoms, 5×5×5 k-mesh): from 24 s (bands at 9 k-points) to 59 s (bands at 115 k-points) on 16 vCPUs (AMD EPYC), summing to 5.6 min.", "Gaussian-process model of a hybrid's correction to the bands, 4 runs: 3 to 7 s each on 4 vCPUs (AMD EPYC), summing to 21 s.", "HSE06+SOC single point with band energies, 3 runs (8 atoms, 3×3×3 k-mesh, light settings): from 2.5 min (bands at 12 k-points) to 4.8 min (bands at 18 k-points) on 16 vCPUs (AMD EPYC), summing to 12 min.", "BoltzTraP2, band interpolation and Boltzmann transport (8 atoms, 12 bands, 504 irreducible k-points): 53 s on 4 vCPUs (AMD EPYC).", "BoltzTraP2, band interpolation and search for valleys (8 atoms, 12 bands, 504 irreducible k-points): 45 s on 4 vCPUs (AMD EPYC).", "Together these used 4.8 vCPU-hours."]}}